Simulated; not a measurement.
{"formula": "Sn4As6P", "space_group": "Cc", "property": "plasma frequency and Fermi velocity", "method": {"name": "r²SCAN+rVV10", "program": "The DFT code and BoltzTraP2 26.3.1", "known_error": "In our tests on 28 metals, its plasma frequencies missed the measured ones by 13% in the median and were mostly too high, most of all in the magnets Fe and FeSn, at 1.7 and 2.6 times the measured."}, "notes": ["BoltzTraP2 interpolated the bands from 775 irreducible k-points. The sums over the Fermi surface are at 300 K, without spin–orbit coupling. The plasma frequency is Drude's, unscreened. All electrons are taken to have one mean free path λ, which isn't calculated. Correlations that make electrons heavier are left out."], "structure": {"cell": {"a": 13.656, "b": 7.16, "c": 12.943, "beta": 114.2}, "sites": [["Sn", "4a", 0, 0.0687, 0], ["Sn", "4a", 0.1257, 0.2564, 0.3317], ["Sn", "4a", 0.3077, 0.4094, 0.6986], ["Sn", "4a", 0.3246, 0.1246, 0.0078], ["As", "4a", 0.1037, 0.4936, 0.6718], ["As", "4a", 0.1352, 0.2894, 0.9529], ["As", "4a", 0.1568, 0.0138, 0.703], ["As", "4a", 0.3208, 0.2567, 0.5111], ["As", "4a", 0.3859, 0.2307, 0.2238], ["As", "4a", 0.4476, 0.2377, 0.8896], ["P", "4a", 0.0678, 0.2405, 0.761]], "relaxed_in": "r²SCAN+rVV10", "starting_structure": "a calculated one from the Alexandria database"}, "values": {"plasma_frequency_eV": 1.8, "rms_fermi_velocity_1e5_m_per_s": 3.56, "resistivity_times_mean_free_path_1e-16_ohm_m2": 59.0, "lowest_plasma_frequency_eV": 0.99, "highest_plasma_frequency_eV": 2.66, "resistivity_times_mean_free_path_along_best_axis_1e-16_ohm_m2": 29.6, "resistivity_times_mean_free_path_along_worst_axis_1e-16_ohm_m2": 152}, "ground_state": {"method": "r²SCAN+rVV10", "program": "dft", "energy_above_hull_meV_per_atom": 109, "magnetic_order": "none"}, "notes_on_the_results": {"notes": ["The plasma frequency is 2.66 eV at 14° from a, 1.30 at 14° from the normal to the ab plane and 0.99 along b, with a root mean square of 1.80. On their own k-mesh, these sums have 0.26 states per eV and atom at the Fermi level.", "The resistivity times λ is 29.6 × 10⁻¹⁶ Ω m² at 14° from a, 95.5 at 14° from the normal to the ab plane and 152 along b, with a harmonic mean of 59.0."]}, "run_times": {"this_property": ["r²SCAN+rVV10 single point with band energies, 7 runs (22 atoms, 81 k-points): from 29 s (bands at 50 k-points) to 4.0 min (bands at 775 k-points) on 16 vCPUs (AMD EPYC), summing to 16 min.", "BoltzTraP2, band interpolation and Boltzmann transport, 4 runs (22 atoms, 4 bands): from 2 s (50 irreducible k-points) to 4 s (775 irreducible k-points) on 4 vCPUs (AMD EPYC), summing to 11 s.", "Together these used 4.2 vCPU-hours."]}}